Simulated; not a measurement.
{"formula": "YPO4·2H2O", "space_group": "C2/c", "property": "band gap", "method": {"name": "HSE06, without phonons or spin–orbit coupling, but for the values that name the coupling", "program": "dft"}, "notes": ["HSE06's band edges were sought on its k-mesh, at points where the ground state's bands lie at or near their edges, and where its own levels pointed to a narrower gap. So a place that symmetry doesn't fix is usually taken from those bands, and is only rough.", "Coordinates of k are in the reciprocal axes of the conventional cell."], "structure": {"cell": {"a": 6.136, "b": 14.89, "c": 5.551, "beta": 116.04}, "sites": [["Y", "4e", 0, 0.1697, 0.25], ["H", "8f", 0.2478, 0.0847, 0.7638], ["H", "8f", 0.2484, 0.0013, 0.5868], ["P", "4e", 0, 0.6696, 0.25], ["O", "8f", 0.0871, 0.2719, 0.5806], ["O", "8f", 0.2213, 0.0666, 0.5821], ["O", "8f", 0.2243, 0.3873, 0.922]], "relaxed_in": "r²SCAN+rVV10", "starting_structure": "a calculated one from the Materials Project"}, "values": {"band_gap_eV": 7.81, "gap_type": "indirect", "valence_top_at": "near k = (0.45, 0, −0.16)", "conduction_bottom_at": "Γ", "least_direct_gap_eV": 7.85, "least_direct_gap_at": "Γ", "band_gap_with_spin_orbit_eV": 7.81}, "ground_state": {"method": "r²SCAN+rVV10", "program": "dft", "energy_above_hull_meV_per_atom": 10, "band_gap_eV": 6.53, "magnetic_order": "none"}, "notes_on_the_results": {"notes": ["Spin–orbit coupling doesn't change the gap in r²SCAN on this structure, and so is taken not to change HSE06's."], "on_the_method": {"known_error": "In our tests on 19 crystals other than halides to which it gave over 6 eV, HSE06 missed the measured gap, mostly an edge of absorption, by 0.65 eV on average, and was usually too narrow."}}, "run_times": {"this_property": ["HSE06 single point with band energies (24 atoms, 24 k-points, bands at 3 k-points): 15 s on 16 vCPUs (AMD EPYC).", "r²SCAN single point (24 atoms, 48 k-points): 7 s on 4 vCPUs (AMD EPYC).", "r²SCAN single point (24 atoms, 192 k-points): 10 s on 16 vCPUs (AMD EPYC).", "r²SCAN single point with band energies (24 atoms, 48 k-points, bands at 98 k-points): 9 s on 16 vCPUs (AMD EPYC).", "r²SCAN single point with band energies (24 atoms, 48 k-points, bands at 15 k-points): 7 s on 4 vCPUs (AMD EPYC).", "r²SCAN+SOC single point with band energies (24 atoms, 48 k-points, with a search for the band edges over many further k-points): 19 s on 16 vCPUs (AMD EPYC).", "Together these used 15 vCPU-minutes.", "Of these, the runs added for a study of the band edges with spin–orbit coupling (methods run: r²SCAN, r²SCAN+SOC) used 11 vCPU-minutes.", "A calculation may also rest on runs that weren't added for it."]}}